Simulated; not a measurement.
{"formula": "Pb3Ho2Sn3S12", "space_group": "Pmc2_1", "property": "Bader charges", "method": {"name": "r²SCAN, with Bader's analysis of the density", "program": "our DFT code", "known_error": "In our tests on ten compounds of lanthanides with 4f in the core, our DFT code's charge on the lanthanide was 0.03 to 0.08 e higher than VASP's, and no other element's differed by more."}, "notes": ["Sites are numbered by element in the order of the structure's list, and are given only where an element's atoms differ by 0.05 e or more.", "A Bader charge is not an oxidation state: in a salt it's usually smaller, and in an alloy it also counts how the atoms share the space.", "Our own script averages the atoms' charges, and gives any maximum of the density on a bond between two like atoms of a non-metal or metalloid to those atoms.", "The values leave out spin–orbit coupling.", "The remaining notes are on the crystal's structure and ground state.", "Ho is calculated as trivalent, with its 4f electrons held in the core, so their moment and levels are left out. Its PAW file is pslibrary's, regenerated with an added f projector that was set by agreement with VASP.", "The ground state's values with spin–orbit coupling are our DFT code's without it, plus the changes that VASP finds in r²SCAN, since our DFT code can't add it with our PAW files that hold 4f electrons in the core."], "caution": "The crystal's structure or ground state is in some doubt; see the notes after the results.", "values": {"mean_charges_e": {"Pb": 1.15, "Ho": 1.98, "Sn": 1.68, "S": -1.04}, "charges_of_unlike_sites_e": {"Sn1": 1.7, "Sn2": 1.7, "Sn3": 1.63, "S1": -1.0, "S2": -1.0, "S3": -1.02, "S4": -0.99, "S5": -0.94, "S6": -1.12, "S7": -1.13, "S8": -0.97, "S9": -0.94, "S10": -1.1, "S11": -1.1, "S12": -1.13}, "mean_basin_volumes_Å3": {"Pb": 23.3, "Ho": 15.4, "Sn": 15.2, "S": 26.2}}, "structure": {"cell": {"a": 3.909, "b": 20.335, "c": 11.601}, "sites": [["Pb", "2a", 0, 0.0839, 0], ["Pb", "2a", 0, 0.2621, 0.1929], ["Pb", "2a", 0, 0.378, 0.5593], ["Ho", "2a", 0, 0.1069, 0.6182], ["Ho", "2a", 0, 0.4117, 0.933], ["Sn", "2b", 0.5, 0.0899, 0.3117], ["Sn", "2b", 0.5, 0.2495, 0.792], ["Sn", "2b", 0.5, 0.4294, 0.2814], ["S", "2a", 0, 0.0184, 0.2286], ["S", "2a", 0, 0.1597, 0.393], ["S", "2a", 0, 0.2434, 0.6406], ["S", "2a", 0, 0.2612, 0.936], ["S", "2a", 0, 0.4961, 0.2277], ["S", "2b", 0.5, 0.033, 0.5057], ["S", "2b", 0.5, 0.1252, 0.783], ["S", "2b", 0.5, 0.1585, 0.1302], ["S", "2b", 0.5, 0.3255, 0.3868], ["S", "2b", 0.5, 0.3634, 0.0938], ["S", "2b", 0.5, 0.3726, 0.7713], ["S", "2b", 0.5, 0.4915, 0.4709]], "relaxed_in": "r²SCAN", "starting_structure": "a calculated one from the Materials Project"}, "ground_state": {"method": "r²SCAN", "program": "our DFT code", "energy_above_hull_meV_per_atom": 8, "magnetic_order_without_4f_moments": "none"}, "notes_on_the_results": {"notes": ["The remaining notes are on the crystal's structure and ground state.", "Spin–orbit coupling narrows the gap in r²SCAN little, if at all. In our tests on such compounds of Pb, Bi or Po, that gap was typically 20 to 30% narrower than HSE06's, which may itself be too wide."]}, "run_times": {"this_property": ["Our DFT code, r²SCAN single point with Bader charges (40 atoms, 40 k-points): 61 s on 16 vCPUs (AMD EPYC)."]}}